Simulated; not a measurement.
{"formula": "CsSbO(OH)4", "space_group": "P-1", "property": "lattice thermal conductivity", "of": {"temperature_K": 300}, "method": {"name": "the phonons' Boltzmann equation with three-phonon, four-phonon and isotope scattering, and wave-like tunnelling between branches, on forces from r²SCAN", "program": "The DFT code, phono3py 4.13 and FourPhonon 1.3, with our own scripts for the force constants", "known_error": "In our tests near 300 K, some in PBEsol, crystals that were too anharmonic for this method or had imaginary modes came out at 0.3 to 4 times the measured value."}, "notes": ["The crystal is taken as perfectly ordered, and any mixing of its elements on one kind of site, as in a solid solution, would usually lower the conductivity, and greatly if their masses differ widely.", "Wavevectors q are in the reciprocal axes of the conventional cell.", "The values leave out spin–orbit coupling.", "The remaining notes are on the crystal's structure and ground state.", "The gap in r²SCAN is typically 20 to 30% too narrow, by our tests."], "caution": "Some of these results are doubtful; see the notes after them.", "structure": {"cell": {"a": 6.514, "b": 6.559, "c": 7.506, "alpha": 90.54, "beta": 109.49, "gamma": 112.58}, "sites": [["Cs", "2i", 0.1684, 0.0159, 0.2868], ["Sb", "2i", 0.4603, 0.6332, 0.1423], ["O", "2i", 0.2212, 0.5579, 0.2667], ["O", "2i", 0.2477, 0.7308, 0.9358], ["O", "2i", 0.3158, 0.3251, 0.9959], ["O", "2i", 0.3321, 0.4541, 0.6331], ["O", "2i", 0.3679, 0.0573, 0.7222], ["H", "2i", 0.0833, 0.6171, 0.8752], ["H", "2i", 0.2792, 0.5216, 0.3956], ["H", "2i", 0.2733, 0.5435, 0.6886], ["H", "2i", 0.3399, 0.9484, 0.8103]], "relaxed_in": "r²SCAN", "starting_structure": "a calculated one from the Materials Project"}, "values": {"conductivity_W_per_m_K": null}, "ground_state": {"method": "r²SCAN", "program": "dft", "energy_above_hull_meV_per_atom": 0, "magnetic_order": "none"}, "notes_on_the_results": {"notes": ["The conductivity isn't settled, since the calculation gives its phonons a mean width of 21.1% of their frequencies, counting none as over 100%, which is too wide for the method, whose limit is 8%. That width may be the method's error, since the crystal has stiff bonds, with phonons up to 3697 cm⁻¹, and where such bonds swing, as in a molecular ion, this method can overstate four-phonon scattering. Without four-phonon scattering, whose calculated rates are unsure once they are so high, the mean width would be 2.6%. The fitted force constants give no imaginary phonon.", "The solution itself came to 1.07 W/(m K), as a mean over directions. That and the figures below may be far off, and count as no values. In our tests, crystals that were too anharmonic mostly came out at 0.4 to 0.9 times their measured conductivities, but CuI at 4 times. The force constants were fitted to the forces in 142 randomly displaced supercells, with Born charges found by perturbation theory with r²SCAN.", "By direction, the solution came to 1.07 W/(m K) along a, 1.14 along b and 1.09 along c, and its principal values are 0.93, 1.13 and 1.14. The lowest lies 27° from the normal to b and c.", "The heat capacity is 1.96 MJ/(m³ K). In displacements as large as classical thermal motion's, the cubic forces are 18% of the harmonic ones. The strongest bonds set that figure, which says little of a loosely held atom. Over all the modes, most of which carry little heat, the phonons' widths are on average 21.1% of their frequencies, and would be 2.6% without four-phonon scattering. Four-phonon collisions make 52% of the scattering of those that carry the heat.", "Half of the heat is carried by phonons below 29 cm⁻¹, and nine tenths below 180, in a spectrum that reaches 3697 and whose widest gap runs from 1165 to 3319. Half is carried by free paths of over 8.8 nm, in modes that hold 0.67% of the heat capacity. Half is carried by phonons that are faster than 1.6 km/s, and half by those that live longer than 4.5 ps. These medians follow whichever modes still carry the heat, so more scattering can raise them.", "By frequency, in steps of 50 cm⁻¹ from zero, the shares of the heat are 76, 11, 2, 2, 2, 2 and 1%, with 4% above 350. By branch, counted from the lowest at each wavevector, the first 6 carry 25, 30, 23, 1, 2 and 2%, and the other 60 together 17%.", "These are the 8 modes with the largest shares of the heat on this mesh of 343 wavevectors, each with its number of equivalent wavevectors, its frequency, speed and lifetime, and their joint share: branch 3 at q = (0, 1/7, 0), ×2, 26 cm⁻¹, 3.2 km/s, 9.9 ps, 3.9%; branch 1 at q = (1/7, 0, 0), ×2, 11 cm⁻¹, 1.4 km/s, 50 ps, 3.6%; branch 3 at q = (1/7, 0, −1/7), ×2, 28 cm⁻¹, 3.1 km/s, 9.5 ps, 3.3%; branch 3 at q = (1/7, 0, 0), ×2, 27 cm⁻¹, 3.0 km/s, 9.8 ps, 3.2%; branch 1 at q = (1/7, −1/7, 0), ×2, 14 cm⁻¹, 1.9 km/s, 17 ps, 2.3%; branch 2 at q = (0, 1/7, −1/7), ×2, 19 cm⁻¹, 1.9 km/s, 17 ps, 2.1%; branch 2 at q = (1/7, −1/7, 0), ×2, 16 cm⁻¹, 1.9 km/s, 15 ps, 2.0%; branch 2 at q = (0, 1/7, 0), ×2, 12 cm⁻¹, 1.7 km/s, 17 ps, 1.9%. The modes nearest Γ also stand for the longer waves that the mesh misses, so their shares, and those of the lowest frequencies, depend on the mesh. The four-phonon rates are sampled at random, so the lifetime and share of a mode that is scattered mostly that way can be far off.", "It would be 71% higher without four-phonon scattering, the same with one isotope of each element, and the same by relaxation times. Tunnelling between modes gives 59% of it, or 0.63 W/(m K), which is left out of the shares of the heat above. Our own correction for the longest sound waves, which phono3py's mesh samples poorly, gives 7% of the conductivity. In grains of 100 nm, whose walls scatter every phonon, it is 1.01 W/(m K), or 94% as much. That includes 0.63 W/(m K) of tunnelling, which was calculated again with the walls' scattering added to the modes' widths. Of the heat in those grains, tunnelling aside, half is carried below 31 cm⁻¹ and nine tenths below 208, and the lowest three branches carry 74%. With tunnelling, the conductivity within such a grain is 1.01 W/(m K) along a, 1.08 along b and 1.04 along c. Tunnelling isn't calculated again for the mean values without four-phonon scattering and with one isotope of each element, but is held at 0.63 W/(m K).", "By the fitted force constants, the lowest optical mode at Γ is 53 cm⁻¹, with 92% of its kinetic energy on Cs; and the lowest mode of the waves that double the cell, at q = (0, 0, 1/2), is 24 cm⁻¹, moving the atoms mostly along b, with 38% of its kinetic energy on Cs, 37% on Sb and 24% on O. Under 40 cm⁻¹ the fit can be off by tens of cm⁻¹, and can hide a weak instability. A mode can be low because its atoms are heavy, so these shares needn't show which atom is held most loosely.", "At 300 K its phonons are strongly damped. Heat then also shifts their frequencies, which is left out, and can change the value by a third or more. The widths and the four-phonon share may be too high, and the conductivity too low, since the crystal has stiff bonds, with phonons up to 3697 cm⁻¹, and where such bonds swing, as in a molecular ion, this method can overstate four-phonon scattering. Hydrogen's zero-point motion is large, and its effect on the force constants is left out. In our test, r²SCAN gave LiH 1.5 times its measured conductivity, and NaH 3 times a pressed pellet's.", "A separate calculation of its harmonic spectrum, by frozen waves, found no imaginary mode at its own wavevectors."]}, "run_times": {"this_property": ["Drawing of randomly displaced supercells: 5 s on 4 vCPUs (AMD EPYC).", "r²SCAN single point, 116 runs: from 5 s (110 atoms, 2 k-points) to 19 s (110 atoms, 2×2×2 k-mesh) on 16 vCPUs (AMD EPYC), summing to 18 min.", "r²SCAN single point, 30 runs (66 atoms, 4 k-points): 10 to 16 s each on 4 vCPUs (AMD EPYC), summing to 6.4 min.", "r²SCAN DFPT permittivity and Born charges with their ground state (22 atoms, 48 k-points, further k-points of its own for the field's response): 18 s on 16 vCPUs (AMD EPYC).", "phono3py and FourPhonon, phonon Boltzmann transport with three-phonon scattering and randomly sampled four-phonon processes, after a fit of force constants to given forces (22 atoms, 343 three-phonon q-points): 15 min on 16 vCPUs (AMD EPYC).", "Together these used 9.2 vCPU-hours."]}}